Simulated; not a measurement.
{"formula": "K3Ra2UO6", "space_group": "C2/m", "property": "relaxed structure and formation energy", "method": {"name": "r²SCAN+U (U = 1 eV on uranium)", "program": "dft", "known_error": "On oxides and halides of Ce and uranium in our tests, it missed measured formation enthalpies by 0.04 eV per atom on average."}, "notes": ["DFT took every step of the relaxation. No distortion of lower symmetry was looked for, except any that an order of spins or orbitals brings, so the crystal may be unstable against one.", "The values with spin–orbit coupling rest on a further run, with no atom moved and the spins started along c. All the others leave it out.", "The hull is built from a list of measured and predicted phases of these elements, in the same method. Most of those were relaxed by a learned potential and then loosely by DFT, which in a few left the potential's cell as it was.", "The energies of the metals with a U, and of O₂, F₂ and Cl₂, each have a shift that is fitted to measured formation enthalpies.", "A label such as K1 counts that element's sites, in the structure's order.", "The formation energy is relative to bcc K, bcc Ra, uranium's fitted energy and O₂'s fitted energy.", "Our list of phases has no other structure of this formula, so none was compared.", "Nearly all the compounds of Ra from which the hull is built are copies of like elements' compounds, so a missing competing phase is likelier than usual.", "The moments on uranium are the spins alone, without the orbital moment, which opposes the spin and is usually as large or larger. The real moments on uranium, and their order, may be quite different, or they may vanish.", "Radium and uranium have no stable isotopes, so this crystal is radioactive.", "The formation energy isn't corrected for spin–orbit coupling.", "In our tests on UO₂, CeO₂ and CeF₃, the gap in r²SCAN+U was about 1 to 3 eV too narrow (against the measured gaps in Chen and Kaltsoyannis, J. Phys. Chem. C 126, 11426, 2022; Lukens et al., Chemical Science, 2023; and Itoh et al., Journal of Luminescence, 2009).", "With spin–orbit coupling a gap in r²SCAN+U is usually too narrow, so it needn't be nearer the real one than the gap without.", "r²SCAN+U can choose the wrong magnetic order, or give one to a crystal that really has none."], "caution": "Some of these results are doubtful; see the notes after them.", "structure": {"cell": {"a": 6.701, "b": 11.711, "c": 6.58, "beta": 109.97}, "sites": [["K", "2a", 0, 0, 0], ["K", "4g", 0, 0.3476, 0], ["Ra", "4h", 0, 0.1679, 0.5], ["U", "2d", 0, 0.5, 0.5], ["O", "4i", 0.2916, 0, 0.6933], ["O", "8j", 0.2005, 0.3659, 0.7005]], "relaxed_in": "r²SCAN+U (U = 1 eV on uranium)", "before_relaxation": {"source": "a guess, made by putting other elements into another crystal's structure, with its cell estimated from like compounds, by learned potentials and a fit to DFT's volumes", "space_group": "C2/m", "cell": {"a": 6.682, "b": 11.693, "c": 6.686, "beta": 109.39}, "sites": [["K", "2a", 0, 0, 0], ["K", "4g", 0, 0.3422, 0], ["Ra", "4h", 0, 0.1675, 0.5], ["U", "2d", 0, 0.5, 0.5], ["O", "4i", 0.2851, 0, 0.6925], ["O", "8j", 0.2041, 0.3618, 0.6984]]}}, "values": {"formation_energy_eV_per_atom": -2.629, "energy_above_hull_meV_per_atom": 0, "band_gap_eV": 2.15, "gap_is_direct": true, "least_direct_gap_eV": 2.15, "density_g_per_cm3": 6.18, "volume_Å3_per_atom": 20.22, "magnetic_order": "ferromagnetic", "kind_of_order_is_decided_in_this_method": false, "net_moment_μB_per_formula_unit": 1.0, "band_gap_with_spin_orbit_eV": 2.02, "dimensions_of_bonding": 3, "is_polar": false, "nearest_neighbours_Å": {"U–O": 2.19, "K–O": 2.7, "Ra–O": 2.76}, "neighbours": {"K1": "6 O (4 at 2.77 and 2 at 3.25 Å) [KO₆ octahedron, uneven bonds, angles 69 to 111°]", "K2": "6 O (2 at 2.70, 2 at 2.75 and 2 at 3.39 Å) [KO₆ octahedron, uneven bonds, angles 71 to 103°]", "Ra": "6 O (2 at 2.76 and 4 at 2.78 Å)", "U": "6 O at 2.19 Å [UO₆ octahedron]", "O1": "1 U at 2.19 Å, 3 K (2 at 2.70 and 1 at 3.25 Å) and 2 Ra at 2.76 Å", "O2": "1 U at 2.19 Å, 3 K (1 at 2.75, 1 at 2.77 and 1 at 3.39 Å) and 2 Ra at 2.78 Å"}, "shortest_distances_of_other_pairs_Å": {"K–K": 3.57, "K–U": 3.74, "K–Ra": 3.81, "Ra–Ra": 3.86, "Ra–U": 3.88}, "lowest_mixture_of_other_formulas": [{"formula": "K3UO4", "space_group": "P2/c", "share_of_atoms": 0.667, "formation_energy_eV_per_atom": -2.591, "structure_is_by_analogy": true}, {"formula": "RaO", "space_group": "Fm-3m", "share_of_atoms": 0.333, "formation_energy_eV_per_atom": -2.601, "structure_is_by_analogy": true}], "energy_above_that_mixture_meV_per_atom": -35}, "notes_on_the_results": {"notes": ["The lowest orders that were compared lie within 1 meV per magnetic atom of each other, so in this method the crystal would order only below about 10 K, if at all, unless other pairs of spins couple more strongly.", "Through its 6 O, Ra shares edges with 3 Ra and 3 U. Through its 6 O, U shares edges with 6 Ra. That count leaves out K.", "The relaxed crystal is itself among the listed phases, one built by analogy with a form of K₃Ba₂UO₆.", "The magnetic order is undecided, since the lowest states are too close to rank with confidence.", "Occupations of the f shells' natural orbitals, out of 1 for each spin, with U = 1 eV on uranium: U, majority 0.99, 0.23, 0.22 × 2, 0.09, 0.08 × 2 and minority 0.18, 0.16 × 2, 0.09, 0.08 × 2, 0.00. These 5f orbitals are found without spin–orbit coupling, which would mix them, so the real states are combinations of them.", "The electrons with a U may settle in several states, and this is the lowest that a search found in this cell.", "The band gap is direct, at Γ. Both edges of the gap belong to the majority spin."]}, "run_times": {"relaxation_and_ground_state": ["r²SCAN+U single point, 12 runs: from 15 s (12 atoms, 3×3×3 k-mesh, light settings) to 73 s (24 atoms, 12 k-points, spin-polarised, light settings) on 4 vCPUs (Intel Xeon), summing to 9.1 min.", "r²SCAN+U single point, 5 runs (spin-polarised): from 21 s (24 atoms, 18 k-points, light settings) to 63 s (24 atoms, 96 k-points) on 16 vCPUs, summing to 2.7 min.", "r²SCAN+U search for the lowest filling of the orbitals, 2 runs (12 atoms, spin-polarised, light settings): 36 s (18 k-points) and 1.7 min (12 k-points) on 4 vCPUs (Intel Xeon).", "r²SCAN+U relaxation (12 atoms, 36 k-points, spin-polarised, 7 steps): 68 s on 16 vCPUs (Intel Xeon).", "r²SCAN+U single point with band energies, 2 runs (12 atoms, 192 k-points, spin-polarised): 40 s (bands at 5 k-points) and 71 s (bands at 98 k-points) on 16 vCPUs (Intel Xeon).", "r²SCAN+U single point with band energies (12 atoms, 3×3×3 k-mesh, bands at 15 k-points, spin-polarised): 72 s on 4 vCPUs (Intel Xeon).", "r²SCAN+U+SOC single point with band energies, 2 runs (12 atoms, 3×3×3 k-mesh): 65 s (bands at 15 k-points) and 3.7 min (with a search for the band edges over many further k-points) on 16 vCPUs (Intel Xeon).", "Together these used 3.6 vCPU-hours."]}}